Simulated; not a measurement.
{"formula": "ZrSn(PO4)2", "space_group": "C2/m", "property": "spin–orbit splittings at the band edges", "method": {"name": "r²SCAN with spin–orbit coupling", "program": "dft", "known_error": "In our tests on 11 semiconductors with no atom heavier than tellurium, r²SCAN's split-off energies were typically 5% under the measured ones (in Carrier and Wei, arXiv:cond-mat/0403409), while its gaps are usually too narrow, and its spin splittings have had only one test against measurement (Sakano et al., arXiv:1205.3005)."}, "notes": ["The bands, and so the gap, were made self-consistent with spin–orbit coupling, with no atom moved.", "The crystal has an inversion, which with time reversal keeps every level twofold, so no band's spins are split.", "Coordinates of k are in the reciprocal axes of the conventional cell.", "The remaining notes are on the crystal's structure and ground state.", "The gap in r²SCAN is typically 20 to 30% too narrow, by our tests."], "values": {"r²SCAN_gap_without_the_coupling_eV": 3.99, "r²SCAN_gap_with_the_coupling_eV": 3.98, "valence_top_at": "zone-boundary point k = (0.5, 0.5, 0.5)", "conduction_bottom_at": "zone-boundary point k = (1, 0, 0.5)", "valence_spin_splitting_meV": 0, "valence_spin_splitting_coefficient_α_eV_Å": 0, "conduction_spin_splitting_meV": 0, "conduction_spin_splitting_coefficient_α_eV_Å": 0}, "structure": {"cell": {"a": 8.357, "b": 5.371, "c": 7.499, "beta": 89.8}, "sites": [["Zr", "2a", 0, 0, 0], ["Sn", "2c", 0, 0, 0.5], ["P", "4i", 0.356, 0, 0.77], ["O", "4i", 0.2334, 0, 0.923], ["O", "4i", 0.2837, 0, 0.5866], ["O", "8j", 0.0373, 0.2647, 0.2038]], "relaxed_in": "r²SCAN", "starting_structure": "a calculated one from the Alexandria database"}, "ground_state": {"method": "r²SCAN", "program": "dft", "energy_above_hull_meV_per_atom": 59, "magnetic_order": "none"}, "notes_on_the_results": {"notes": ["Without the coupling, neither edge is a threefold level that lies clear of the other bands, so no split-off energy is given."]}, "run_times": {"this_property": ["r²SCAN+SOC single point with band energies (12 atoms, 48 k-points, with a search for the band edges over many further k-points): 9 s on 16 vCPUs (AMD EPYC)."]}}